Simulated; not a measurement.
{"formula": "TaIrSn", "space_group": "F-43m", "property": "elastic stiffness", "method": {"name": "r²SCAN, from the stresses under strains of about 1% with the atoms relaxed, at 0 K", "program": "our DFT code", "known_error": "In our tests of r²SCAN on semiconductors and insulators without moments, the bulk modulus was typically 6% from the measured one (167 crystals), and the shear modulus 4%, mostly too high (57)."}, "notes": ["The constants are the independent ones, in Voigt's notation.", "The first three moduli are a polycrystal's, as Hill's means of Reuss's and Voigt's bounds, and they give the sound speeds and the Debye temperature. The hydrostatic bulk modulus is a single crystal's, in the limit of zero pressure. The minimum conductivity is Cahill's estimate of what vibrations alone would carry in the same solid fully disordered, at high temperature, and isn't the crystal's.", "An elastically stable crystal can still have unstable vibrations.", "The values leave out spin–orbit coupling.", "The remaining notes are on the crystal's structure and ground state.", "In an intermetallic compound, boride, carbide or silicide of a transition metal, the gap in r²SCAN can be too wide as well as too narrow."], "structure": {"cell": {"a": 6.194}, "sites": [["Ta", "4a", 0, 0, 0], ["Ir", "4c", 0.25, 0.25, 0.25], ["Sn", "4b", 0.5, 0.5, 0.5]], "relaxed_in": "r²SCAN", "starting_structure": "a calculated one from the Alexandria database"}, "values": {"bulk_modulus_GPa": 198, "shear_modulus_GPa": 83.8, "young_modulus_GPa": 220, "poisson_ratio": 0.31, "elastically_stable": true, "elastic_constants_GPa": {"C11": 298, "C12": 148, "C44": 90.1}, "density_g_per_cm3": 13.8, "hydrostatic_bulk_modulus_GPa": 198, "bulk_modulus_bounds_GPa": [198, 198], "shear_modulus_bounds_GPa": [83.5, 84.1], "universal_anisotropy_index": 0.04, "bulk_over_shear_modulus": 2.37, "young_moduli_along_x_y_z_GPa": [200, 200, 200], "linear_compressibilities_along_x_y_z_per_TPa": [1.68, 1.68, 1.68], "longitudinal_sound_speed_km_per_s": 4.75, "transverse_sound_speed_km_per_s": 2.47, "mean_sound_speed_km_per_s": 2.76, "debye_temperature_K": 304, "minimum_lattice_thermal_conductivity_W_per_m_K": 0.74}, "ground_state": {"method": "r²SCAN", "program": "our DFT code", "energy_above_hull_meV_per_atom": 0, "magnetic_order": "none"}, "repeats": [{"of": "small strains", "report": ["VASP relaxed and strained the crystal again, in r²SCAN.", "Elastic constants in GPa (atoms relaxed under strains of about 1%): C₁₁ = 299, C₁₂ = 148, C₄₄ = 89.9.", "A polycrystal, by Hill's mean: bulk modulus 198 GPa, shear modulus 83.7 GPa, Young's modulus 220 GPa, Poisson's ratio 0.32."], "run_times": {"this_calculation": ["The learned potential PET-OMat, finite-difference Hessian to precondition DFT's relaxation, 3 runs (3 atoms): 11 s each on 4 vCPUs (AMD EPYC), summing to 33 s."]}}], "run_times": {"this_property": ["Our DFT code, r²SCAN relaxation in a fixed cell for the elastic constants, 2 runs (3 atoms, 7×7×7 k-mesh, 4 steps): 10 s each on 4 vCPUs (AMD EPYC)."]}}